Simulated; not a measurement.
{"formula": "Rb3Np2ZrS6", "space_group": "C2/m", "property": "relaxed structure and formation energy", "method": {"name": "r²SCAN+rVV10", "program": "dft", "known_error": "On compounds of Pa to Cm in our tests, with or without rVV10, it missed over 50 measured formation enthalpies by 0.07 to 0.08 eV per atom and 147 volumes by 2.2% on average."}, "notes": ["A learned potential took the relaxation's first steps, and DFT finished it. No distortion of lower symmetry was looked for, except any that an order of spins or orbitals brings, so the crystal may be unstable against one.", "The values with spin–orbit coupling rest on a further run, with no atom moved and the spins started along c. All the others leave it out. With Pa to Cm we haven't tested the coupling's effect on the formation energy against measurement, and it can differ much between functionals and between programs.", "The hull is built from a list of measured and predicted phases of these elements, in the same method. Most of those were relaxed by a learned potential and then loosely by DFT, which in a few left the potential's cell as it was.", "In our tests the cohesive energies of 22 transition metals missed by 0.4 eV per atom on average, and a compound carries its elements' errors in proportion.", "In our tests the cohesive energies of Th to Cm missed by up to 1 eV per atom.", "The states at the Fermi level are averaged over about 0.1 eV.", "A label such as Rb1 counts that element's sites, in the structure's order.", "The formation energy is relative to bcc Rb, α-Np, ω-Zr (lower in r²SCAN+rVV10 than its usual form) and orthorhombic S₈.", "Our list of phases has no other structure of this formula, so none was compared.", "A partly filled 5f shell has several states in r²SCAN, and a calculation can end in one that is up to 0.1 eV per atom above the lowest, with another gap and another ranking of the magnetic orders. In our tests, r²SCAN's volumes for metals with moments on uranium, plutonium or americium ran from 6% too small to 15% too large.", "The moments on neptunium are the spins alone, without the orbital moment, which opposes the spin and is usually as large or larger. The real moments on neptunium, and their order, may be quite different, and in many such metals they vanish.", "Neptunium has no stable isotope, so this crystal is radioactive.", "DFT can miss strong correlation in the 5f bands of neptunium, so the real states at the Fermi level may be quite different.", "r²SCAN+rVV10 can give a metal moments that are too large, or that the real one lacks, and can choose the wrong order."], "caution": "Some of these results are doubtful; see the notes after them.", "values": {"formation_energy_eV_per_atom": -1.843, "energy_above_hull_meV_per_atom": 31, "cohesive_energy_eV_per_atom": 4.91, "band_gap_eV": 0.0, "states_at_fermi_level_per_eV_per_atom": 0.3, "unenhanced_sommerfeld_coefficient_mJ_per_K2_per_mol_of_atoms": 0.72, "density_g_per_cm3": 5.23, "volume_Å3_per_atom": 26.84, "magnetic_order": "antiferromagnetic", "kind_of_order_is_decided_in_this_method": false, "net_moment_μB_per_formula_unit": 0.0, "formation_energy_with_spin_orbit_eV_per_atom": -1.812, "band_gap_with_spin_orbit_eV": 0.0, "states_at_fermi_level_with_spin_orbit_per_eV_per_atom": 0.31, "dimensions_of_bonding": 3, "is_polar": false, "nearest_neighbours_Å": {"Zr–S": 2.64, "Np–S": 2.8, "Rb–S": 3.24}, "neighbours": {"Rb1": "6 S (4 at 3.24 and 2 at 3.39 Å) [RbS₆ octahedron, angles 72 to 108°]", "Rb2": "6 S (2 at 3.25, 2 at 3.27 and 2 at 3.35 Å)", "Np": "6 S (2 at 2.80, 2 at 2.81 and 2 at 2.85 Å) [NpS₆ octahedron, angles 81 to 95°]", "Zr": "6 S (2 at 2.64 and 4 at 2.67 Å) [ZrS₆ octahedron]", "S1": "1 Zr at 2.64 Å, 2 Np at 2.85 Å and 3 Rb (2 at 3.27 and 1 at 3.39 Å)", "S2": "1 Zr at 2.67 Å, 2 Np at 2.80 and 2.81 Å and 3 Rb (1 at 3.24, 1 at 3.25 and 1 at 3.35 Å)"}, "shortest_distances_of_other_pairs_Å": {"Rb–Rb": 3.98, "Np–Zr": 3.98}, "lowest_mixture_of_other_formulas": [{"formula": "RbNpS2", "space_group": "R-3m", "share_of_atoms": 0.667, "formation_energy_eV_per_atom": -1.922, "structure_is_from": "Alexandria"}, {"formula": "Rb2ZrS3", "space_group": "C2/c", "share_of_atoms": 0.25, "formation_energy_eV_per_atom": -1.735, "structure_is_from": "Alexandria"}, {"formula": "ZrS", "space_group": "P-6m2", "share_of_atoms": 0.083, "formation_energy_eV_per_atom": -1.906, "structure_is_by_analogy": true}], "energy_above_that_mixture_meV_per_atom": 31}, "structure": {"cell": {"a": 7.003, "b": 12.046, "c": 7.971, "beta": 106.67}, "sites": [["Rb", "2a", 0, 0, 0], ["Rb", "4g", 0, 0.3305, 0], ["Np", "4h", 0, 0.1694, 0.5], ["Zr", "2d", 0, 0.5, 0.5], ["S", "4i", 0.2522, 0, 0.6943], ["S", "8j", 0.2251, 0.3421, 0.696]], "relaxed_in": "r²SCAN+rVV10", "before_relaxation": {"source": "a calculated one from the Alexandria database", "space_group": "C2/m", "cell": {"a": 6.942, "b": 12.025, "c": 8.05, "beta": 106.71}, "sites": [["Rb", "2a", 0, 0, 0], ["Rb", "4g", 0, 0.3324, 0], ["Np", "4h", 0, 0.1666, 0.5], ["Zr", "2d", 0, 0.5, 0.5], ["S", "4i", 0.2429, 0, 0.6914], ["S", "8j", 0.2242, 0.3395, 0.6911]]}}, "notes_on_the_results": {"notes": ["Through its 6 S, Np shares edges with 3 Np and 3 Zr. Through its 6 S, Zr shares edges with 6 Np. That count leaves out Rb.", "The magnetic order is undecided, since the lowest states are too close to rank with confidence."]}, "run_times": {"relaxation_and_ground_state": ["The learned potential PET-OMat, first guess at the structure, which DFT may not use (12 atoms): 9 s on 4 vCPUs (AMD EPYC).", "r²SCAN+rVV10 single point (12 atoms, 30 k-points, spin-polarised): 5.8 min on 4 vCPUs (Intel Xeon).", "r²SCAN+rVV10 single point, 23 runs (spin-polarised): from 19 s (12 atoms, 192 k-points, light settings) to 21 min (24 atoms, 144 k-points) on 16 vCPUs, summing to 73 min.", "r²SCAN+rVV10 relaxation (12 atoms, 180 k-points, spin-polarised, 6 steps): 9.0 min on 16 vCPUs (Intel Xeon).", "r²SCAN+rVV10 relaxation (24 atoms, 64 k-points, spin-polarised, 6 steps): 19 min on 32 vCPUs (Intel Xeon).", "r²SCAN+rVV10 single point, with its SCF unconverged (24 atoms, 80 k-points, spin-polarised, light settings): 12 min on 16 vCPUs (Intel Xeon).", "r²SCAN+rVV10 relaxation, with its SCF unconverged (24 atoms, 64 k-points, spin-polarised): 1.9 min on 16 vCPUs (AMD EPYC).", "r²SCAN+rVV10 single point with band energies (24 atoms, 144 k-points, bands at 129 k-points, spin-polarised): 5.3 min on 16 vCPUs (Intel Xeon).", "r²SCAN+rVV10 single point with density of states (24 atoms, 30 k-points, 240-point k-mesh for the density of states, spin-polarised): 1.9 min on 16 vCPUs (Intel Xeon).", "r²SCAN+rVV10+SOC single point with density of states (24 atoms, 30 k-points, 240-point k-mesh for the density of states): 11 min on 16 vCPUs (AMD EPYC).", "Together these used 41 vCPU-hours."]}}